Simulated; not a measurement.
{"formula": "BaAu2O2", "space_group": "I4_1/amd", "property": "spin–orbit splittings at the band edges", "method": {"name": "r²SCAN with spin–orbit coupling", "program": "dft", "known_error": "In our tests on 11 semiconductors with no atom heavier than tellurium, r²SCAN's split-off energies were typically 5% under the measured ones (in Carrier and Wei, arXiv:cond-mat/0403409), while its gaps are usually too narrow, and its spin splittings have had only one test against measurement (Sakano et al., arXiv:1205.3005)."}, "notes": ["The bands, and so the gap, were made self-consistent with spin–orbit coupling, with no atom moved.", "The crystal has an inversion, which with time reversal keeps every level twofold, so no band's spins are split.", "The remaining notes are on the crystal's structure and ground state.", "In our tests on compounds of Rh, Ir, Pd, Pt or Au with oxygen or a halogen, the gap in r²SCAN was typically 30 to 50% narrower than HSE06's, which may itself be too wide.", "With spin–orbit coupling a gap in r²SCAN is usually too narrow, so it needn't be nearer the real one than the gap without."], "structure": {"origin_choice": 2, "cell": {"a": 6.006, "c": 10.615}, "sites": [["Ba", "4a", 0, 0.75, 0.125], ["Au", "8d", 0, 0, 0.5], ["O", "8e", 0, 0.25, 0.121]], "relaxed_in": "r²SCAN", "starting_structure": "a calculated one from the Open Quantum Materials Database"}, "values": {"r²SCAN_gap_without_the_coupling_eV": 1.97, "r²SCAN_gap_with_the_coupling_eV": 1.54, "valence_top_at": "Γ", "conduction_bottom_at": "Γ", "valence_spin_splitting_meV": 0, "valence_spin_splitting_coefficient_α_eV_Å": 0, "conduction_spin_splitting_meV": 0, "conduction_spin_splitting_coefficient_α_eV_Å": 0}, "ground_state": {"method": "r²SCAN", "program": "dft", "energy_above_hull_meV_per_atom": 77, "magnetic_order": "none"}, "notes_on_the_results": {"notes": ["Without the coupling, the valence edge at Γ has three levels within 82 meV. With it, the second pair of levels there lies 201 meV lower than the first, and the third 831 meV lower. The closest fit to one threefold level has a split-off energy of 728 meV. That doesn't count as a value, since the fit misses one of the levels by 74 meV.", "Without the coupling, the conduction edge isn't a threefold level that lies clear of the other bands, so it gets no split-off energy.", "The remaining notes are on the crystal's structure and ground state.", "The crystal's relaxation began in space group C2/c with 10 atoms in the primitive cell, and ended within 0.03 Å of the higher symmetry of space group I4_1/amd."]}, "run_times": {"this_property": ["r²SCAN+SOC single point with band energies (10 atoms, 60 k-points, with a search for the band edges over many further k-points): 16 s on 16 vCPUs (AMD EPYC)."]}}